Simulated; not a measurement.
{"reaction": "GeH3(SMe) → GeH3 + SMe", "what": "Loss of SMe from (methanethiolato)germane as a radical, in the gas", "ligands": {"SMe": "methanethiolato"}, "about": "Each species is calculated as one uncharged molecule in vacuum, in its lowest form found, whatever its form in a real solid, liquid or vapour. Molecules are chosen to fill series, and some have never been made.", "series": ["Loss of SMe from MH3(SMe) as a radical, in the gas", "Loss of X from GeH3X as a radical, in the gas", "Loss of SMe from Ge(SMe)Z3 as a radical, in the gas"], "method": {"program": "The DFT code, in Gaussian basis sets, with all electrons and scalar relativity (X2C).", "structures": "Shapes, conformers and spins were searched with the learned potential OrbMol-v2. The lowest few of each spin were then relaxed in PBE0-D3(BJ), which also gave the harmonic vibrations. That used x2c-TZVPPall on C and H, and the energies' basis on other atoms.", "energies": "Single points on those structures, each with a search for lower electronic states, in x2c-TZVPPall (quadruple zeta from K on) with added diffuse functions, and with no counterpoise correction. Open shells are unrestricted, and so is a singlet where that lowers it. Each species has the spin that is lowest in ωB97M-V, which is the main method. ωB97M(2) is a double hybrid.", "CCSD(T)": "On restricted Hartree–Fock orbitals, in x2c-TZVPPall, plus MP2's change on going to x2c-QZVPPall with added diffuse functions. Hf to Hg instead have cc-pwCVTZ-PP and cc-pwCVQZ-PP, with core potentials. The valence is correlated, with any shells just under it, and the rest is frozen. It isn't extrapolated to a complete basis.", "thermal_terms": "An ideal gas at 1 bar, of rigid rotors with PBE0-D3(BJ)'s unscaled harmonic vibrations. The entropy of modes under about 100 cm⁻¹ is damped by Grimme's formula. Only one conformer counts, so entropies and free energies of floppy molecules are rough. All the methods share these terms, and the spin–orbit shift.", "charges_and_bond_orders": "Intrinsic charges and spin populations come from the DFT code's own form of intrinsic atomic orbitals, and bond orders are Wiberg–Mayer indices in similar orbitals.", "spin_orbit_coupling": "Only degenerate radicals' first-order lowering is counted, from their PBE0 orbitals, or for a free atom from the DFT code's built-in PBE atom."}, "check_against_measurements": "This reaction counts as unchecked, as the check had too few cases like it. On 36 measured main-group bond enthalpies (nearly all to H, halogens or alkyls, and none of them to Ga or In), ωB97M-V is off by a mean of 10 kJ/mol (3.1%), and passes the marks that were set beforehand.", "check_of_the_search": "Of 139 random reactions that were searched again, with 2.5 times the effort and other random starts, 0 of 263 species and 2 of 32 saddles came out over 4 kJ/mol lower. The largest fall in a barrier was 41 kJ/mol (13%). The reaction enthalpies moved by a mean of 0.1 kJ/mol (0.04%). That leaves out 1 whose repeat hadn't ended.", "products_less_reactants": {"enthalpy_at_298_K_kJ_per_mol": {"ωB97M-V": 303.0, "PBE0-D3(BJ)": 301.3, "r²SCAN-D4": 293.1, "ωB97M(2)": 310.0, "CCSD(T)": 306.1}, "agreement": "The 5 values agree on its sign. They span 17 kJ/mol, or 6% of ωB97M-V's.", "its_parts_kJ_per_mol": {"ωB97M-V electronic energy": 318.5, "spin–orbit shift": -2.2, "PBE0-D3(BJ) zero-point energy": -17.3, "heating to 298 K": 4.1}, "PBE0-D3(BJ)_entropy_at_298_K_J_per_mol_K": 151, "ωB97M-V_Gibbs_energy_at_1_bar_kJ_per_mol": {"298 K": 258, "500 K": 227, "700 K": 196}, "D3(BJ)_dispersion's_part_of_PBE0's_value_kJ_per_mol": 7.7}, "the_broken_bond_in_PBE0-D3(BJ)": {"ligand": "SMe", "distances_Å": {"Ge–S": 2.209}, "bond_order": 0.99, "relaxed_force_constant_N_per_m": 224, "ligand's_intrinsic_charge_e": -0.18, "ligand's_Bader_charge_e": -0.4, "electronic_energy_to_part_the_unrelaxed_fragments_kJ_per_mol": 317, "their_relaxation_afterwards_kJ_per_mol": {"the rest": 0, "the ligand": -1}}, "ceilings_on_the_rate": {"method": "A rough ceiling, as no path was searched: the equilibrium constant, times the rate at which the two products would rejoin if every collision of hard spheres 5 Å across did so, and at most kT/h. A barrier to rejoining, a change of spin or the need to line up makes the real rate lower, perhaps by powers of ten. It's the forward rate alone, in the high-pressure limit, so a small molecule at a reactor's pressure can be far slower, and a surface far faster. The rates aren't checked against measurements, and an error of 10 kJ/mol changes one 8-fold at 300 °C. The methods share their entropies, whose error can be tenfold too, and isn't in the spread.", "200 °C": {"log10_of_the_rate_per_s": {"ωB97M-V": -15.7, "PBE0-D3(BJ)": -15.5, "r²SCAN-D4": -14.6, "ωB97M(2)": -16.4, "CCSD(T)": -16.0}, "spread_across_methods_in_powers_of_ten": 1.9, "in_ωB97M-V": {"set_by": "the products' parting", "ΔH_kJ_per_mol": 303, "log10_of_the_prefactor_of_exp(−ΔH/RT)_per_s": 17.7}}, "300 °C": {"log10_of_the_rate_per_s": {"ωB97M-V": -9.9, "PBE0-D3(BJ)": -9.7, "r²SCAN-D4": -8.9, "ωB97M(2)": -10.5, "CCSD(T)": -10.1}, "spread_across_methods_in_powers_of_ten": 1.5, "in_ωB97M-V": {"set_by": "the products' parting", "ΔH_kJ_per_mol": 302, "log10_of_the_prefactor_of_exp(−ΔH/RT)_per_s": 17.7}}, "400 °C": {"log10_of_the_rate_per_s": {"ωB97M-V": -5.8, "PBE0-D3(BJ)": -5.7, "r²SCAN-D4": -5.0, "ωB97M(2)": -6.3, "CCSD(T)": -6.0}, "spread_across_methods_in_powers_of_ten": 1.3, "in_ωB97M-V": {"set_by": "the products' parting", "ΔH_kJ_per_mol": 301, "log10_of_the_prefactor_of_exp(−ΔH/RT)_per_s": 17.6}}}, "species": [{"species": "GeH3(SMe)", "name": "(methanethiolato)germane", "formula": "CH6GeS", "spin": "singlet", "starts_relaxed": {"by the learned potential": 16, "by DFT, until clearly higher": 1}, "in_PBE0-D3(BJ)": {"bonds_to_the_centre": [{"ligand": "H", "count": 3, "distances_Å": {"Ge–H": 1.524}, "bond_order": 0.97, "relaxed_force_constant_N_per_m": 274, "ligand's_intrinsic_charge_e": -0.07}, {"ligand": "SMe", "count": 1, "distances_Å": {"Ge–S": 2.209}, "bond_order": 0.99, "relaxed_force_constant_N_per_m": 224, "ligand's_intrinsic_charge_e": -0.18}], "angles_degrees": {"H–Ge–H": [109, 111], "H–Ge–S": [107, 110]}, "centre's_charge_e": {"intrinsic": 0.44, "Bader": 1.41}, "dipole_moment_D": 1.45, "highest_filled_level_eV": -6.76, "orbital_gap_eV": 6.42, "zero_point_energy_kJ_per_mol": 163.3, "entropy_at_298_K_J_per_mol_K": 323, "strongest_harmonic_infrared_bands_[cm⁻¹,km/mol]": [[564, 36], [825, 194], [888, 36], [2131, 211], [2174, 97]], "atoms_Å": "Ge 0.000 0.000 0.000; H 1.449 0.009 -0.471; H -0.488 1.420 0.300; H -0.158 -0.859 1.257; C -2.833 -0.782 -0.874; S -1.194 -0.862 -1.646; H -3.114 0.246 -0.648; H -3.540 -1.189 -1.596; H -2.873 -1.386 0.033"}}, {"species": "GeH3", "name": "germanium trihydride", "formula": "H3Ge", "spin": "doublet", "⟨S²⟩_in_ωB97M-V": 0.751, "starts_relaxed": {"by the learned potential": 16, "by DFT, until clearly higher": 3}, "in_PBE0-D3(BJ)": {"bonds_to_the_centre": [{"ligand": "H", "count": 3, "distances_Å": {"Ge–H": 1.531}, "bond_order": 0.98, "relaxed_force_constant_N_per_m": 261, "ligand's_intrinsic_charge_e": -0.07}], "angles_degrees": {"H–Ge–H": [111]}, "centre's_charge_e": {"intrinsic": 0.21, "Bader": 0.98}, "centre's_intrinsic_spin_population": 0.97, "dipole_moment_D": 0.02, "highest_filled_level_eV": -6.28, "orbital_gap_eV": 3.5, "zero_point_energy_kJ_per_mol": 52.6, "entropy_at_298_K_J_per_mol_K": 230, "strongest_harmonic_infrared_bands_[cm⁻¹,km/mol]": [[697, 41], [858, 100], [2096, 14], [2142, 283]], "atoms_Å": "Ge 0.000 0.000 0.000; H -1.111 -0.764 -0.724; H 1.319 -0.076 -0.774; H -0.406 1.453 0.260"}}, {"species": "SMe", "name": "methanethiyl radical", "formula": "CH3S", "smiles": "C[S]", "spin": "doublet", "⟨S²⟩_in_ωB97M-V": 0.753}], "run_times": ["search over shapes, conformers and spins, with the learned potential OrbMol-v2, 3 runs (4 to 9 atoms): 11 to 37 s each on 4 vCPUs (AMD EPYC, Intel Xeon).", "PBE0-D3(BJ) relaxations and vibrations, in the DFT code, 3 runs (4 to 9 atoms): 29 to 77 s each on 4 vCPUs (AMD EPYC).", "single points in four functionals, with PBE0's charges and bond orders, in the DFT code, 3 runs (4 to 9 atoms): 13 to 46 s each on 4 vCPUs (AMD EPYC).", "CCSD(T) in a triple-zeta basis, and MP2 in a quadruple-zeta one, in the DFT code (9 atoms): 20 s on 8 vCPUs (AMD EPYC).", "CCSD(T) in a triple-zeta basis, and MP2 in a quadruple-zeta one, in the DFT code, 2 runs (4 to 5 atoms): 5 to 15 s each on 4 vCPUs (AMD EPYC).", "PBE0-D3(BJ) single points of the two unrelaxed fragments, in the DFT code (4 atoms): 7 s on 4 vCPUs (AMD EPYC)."]}